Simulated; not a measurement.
{"series": "Exchange of hydroxide, oxide or water for HF, to give Sb(V) with n × fluoride, at a net charge of −1", "what_changes": "the number of ligands, n", "about": "These values are gathered from the members' own records, and the series may have further members that aren't given here. A pair of members is compared in the methods that have both. The methods disagree on it if two put it in opposite orders, each by more than any stated margin, and it's otherwise too close to tell if one is within that margin. Signs are counted likewise. A percentage is null where the mean size is within the margin. Agreement between methods doesn't show that they're right.", "quantities": [{"quantity": "log₁₀ K of exchange, with 12 outer waters", "methods_and_checks": ["Single points in def2-TZVPD and SMD water, with any CCSD(T) in a local approximation (DLPNO) and near its basis limit, on B3LYP-D4's structures and vibrations of the lowest forms that a learned potential proposed, at 25 °C. Any CCSD(T) has ωB97M-V's outer waters. All methods share their arrangements, which scatter by about 6 kJ/mol a solute, so small differences between members may be chance. We found too few measured constants of this sort to check it. As a rough guide, this is the check of our binding constants. Against 553 binding constants that were measured, or follow from measured constants, ωB97M-V's values with 12 outer waters were 2.5 powers of ten off on average (50% of their mean size), with a mean error of +1.8."], "members": [{"member": "n = 1", "note": "[Sb(OH)₆]⁻ + HF ⇌ [SbF(OH)₅]⁻ + H₂O.", "ωB97M-V": 4.1, "PBE0-D3(BJ)": 3.4, "r²SCAN-D4": 2.5, "CCSD(T)": 3.7}, {"member": "n = 2", "note": "[SbF(OH)₅]⁻ + HF ⇌ [SbF₂(OH)₄]⁻ + H₂O.", "ωB97M-V": 4.9, "PBE0-D3(BJ)": 4.2, "r²SCAN-D4": 3.9, "CCSD(T)": 4.6}, {"member": "n = 3", "note": "[SbF₂(OH)₄]⁻ + HF ⇌ [SbF₃(OH)₃]⁻ + H₂O.", "ωB97M-V": 3.5, "PBE0-D3(BJ)": 3.1, "r²SCAN-D4": 2.3, "CCSD(T)": 3.1}, {"member": "n = 4", "note": "[SbF₃(OH)₃]⁻ + HF ⇌ [SbF₄(OH)₂]⁻ + H₂O.", "ωB97M-V": 1.9, "PBE0-D3(BJ)": 1.1, "r²SCAN-D4": 0.1, "CCSD(T)": 1.7}, {"member": "n = 5", "note": "[SbF₄(OH)₂]⁻ + HF ⇌ [SbF₅(OH)]⁻ + H₂O.", "ωB97M-V": -0.8, "PBE0-D3(BJ)": -1.0, "r²SCAN-D4": -1.3, "CCSD(T)": -1.0}, {"member": "n = 6", "note": "[SbF₅(OH)]⁻ + HF ⇌ [SbF₆]⁻ + H₂O.", "ωB97M-V": -1.9, "PBE0-D3(BJ)": -3.2, "r²SCAN-D4": -3.5, "CCSD(T)": -1.9}], "agreement": {"margin": 0.5, "all methods": {"on_each_member's_sign": {"agree": 5, "disagree": 0, "too_close_to_tell": 1}, "on_each_pair's_order": {"agree": 14, "disagree": 0, "too_close_to_tell": 1}}, "PBE0-D3(BJ) against ωB97M-V": {"on_each_member's_sign": {"agree": 6, "disagree": 0}, "on_each_pair's_order": {"agree": 14, "disagree": 0, "too_close_to_tell": 1}, "mean_difference": -0.683, "mean_absolute_difference_as_percent_of_the_mean_size": 24.0, "mean_absolute_difference_in_changes_between_members_as_percent_of_their_mean_size": 13.3}, "r²SCAN-D4 against ωB97M-V": {"on_each_member's_sign": {"agree": 5, "disagree": 0, "too_close_to_tell": 1}, "on_each_pair's_order": {"agree": 14, "disagree": 0, "too_close_to_tell": 1}, "mean_difference": -1.28, "mean_absolute_difference_as_percent_of_the_mean_size": 45.0, "mean_absolute_difference_in_changes_between_members_as_percent_of_their_mean_size": 17.3}, "CCSD(T) against ωB97M-V": {"on_each_member's_sign": {"agree": 6, "disagree": 0}, "on_each_pair's_order": {"agree": 15, "disagree": 0}, "mean_difference": -0.25, "mean_absolute_difference_as_percent_of_the_mean_size": 8.8, "mean_absolute_difference_in_changes_between_members_as_percent_of_their_mean_size": 5.4}}}, {"quantity": "log₁₀ K of exchange, with no outer waters", "methods_and_checks": ["Single points in def2-TZVPD and SMD water, with any CCSD(T) in a local approximation (DLPNO) and near its basis limit, on B3LYP-D4's structures and vibrations of the lowest forms that a learned potential proposed, at 25 °C. Each species' form was chosen by ωB97M-V, allowing for outer waters, and so needn't be its lowest without them, or in another method. We found too few measured constants of this sort to check it. As a rough guide, this is the check of our binding constants. Against 553 binding constants that were measured, or follow from measured constants, ωB97M-V's values with no outer waters were 9.3 powers of ten off on average (185% of their mean size), with a mean error of +9.3."], "members": [{"member": "n = 1", "note": "[Sb(OH)₆]⁻ + HF ⇌ [SbF(OH)₅]⁻ + H₂O.", "ωB97M-V": 8.5, "PBE0-D3(BJ)": 8.3, "r²SCAN-D4": 8.8, "LC-ωPBE-D3(BJ)": 8.7, "CCSD(T)": 8.2}, {"member": "n = 2", "note": "[SbF(OH)₅]⁻ + HF ⇌ [SbF₂(OH)₄]⁻ + H₂O.", "ωB97M-V": 7.6, "PBE0-D3(BJ)": 7.4, "r²SCAN-D4": 8.1, "LC-ωPBE-D3(BJ)": 7.9, "CCSD(T)": 7.4}, {"member": "n = 3", "note": "[SbF₂(OH)₄]⁻ + HF ⇌ [SbF₃(OH)₃]⁻ + H₂O.", "ωB97M-V": 6.5, "PBE0-D3(BJ)": 6.3, "r²SCAN-D4": 6.9, "LC-ωPBE-D3(BJ)": 6.8, "CCSD(T)": 6.2}, {"member": "n = 4", "note": "[SbF₃(OH)₃]⁻ + HF ⇌ [SbF₄(OH)₂]⁻ + H₂O.", "ωB97M-V": 5.8, "PBE0-D3(BJ)": 5.7, "r²SCAN-D4": 6.4, "LC-ωPBE-D3(BJ)": 6.1, "CCSD(T)": 5.6}, {"member": "n = 5", "note": "[SbF₄(OH)₂]⁻ + HF ⇌ [SbF₅(OH)]⁻ + H₂O.", "ωB97M-V": 4.6, "PBE0-D3(BJ)": 4.5, "r²SCAN-D4": 5.2, "LC-ωPBE-D3(BJ)": 4.9, "CCSD(T)": 4.5}, {"member": "n = 6", "note": "[SbF₅(OH)]⁻ + HF ⇌ [SbF₆]⁻ + H₂O.", "ωB97M-V": 3.0, "PBE0-D3(BJ)": 2.9, "r²SCAN-D4": 3.6, "LC-ωPBE-D3(BJ)": 3.3, "CCSD(T)": 3.0}], "agreement": {"margin": 0.5, "all methods": {"on_each_member's_sign": {"agree": 6, "disagree": 0}, "on_each_pair's_order": {"agree": 14, "disagree": 0, "too_close_to_tell": 1}}, "PBE0-D3(BJ) against ωB97M-V": {"on_each_member's_sign": {"agree": 6, "disagree": 0}, "on_each_pair's_order": {"agree": 15, "disagree": 0}, "mean_difference": -0.15, "mean_absolute_difference_as_percent_of_the_mean_size": 2.5, "mean_absolute_difference_in_changes_between_members_as_percent_of_their_mean_size": 2.4}, "r²SCAN-D4 against ωB97M-V": {"on_each_member's_sign": {"agree": 6, "disagree": 0}, "on_each_pair's_order": {"agree": 14, "disagree": 0, "too_close_to_tell": 1}, "mean_difference": 0.5, "mean_absolute_difference_as_percent_of_the_mean_size": 8.3, "mean_absolute_difference_in_changes_between_members_as_percent_of_their_mean_size": 5.9}, "LC-ωPBE-D3(BJ) against ωB97M-V": {"on_each_member's_sign": {"agree": 6, "disagree": 0}, "on_each_pair's_order": {"agree": 15, "disagree": 0}, "mean_difference": 0.283, "mean_absolute_difference_as_percent_of_the_mean_size": 4.7, "mean_absolute_difference_in_changes_between_members_as_percent_of_their_mean_size": 1.3}, "CCSD(T) against ωB97M-V": {"on_each_member's_sign": {"agree": 6, "disagree": 0}, "on_each_pair's_order": {"agree": 15, "disagree": 0}, "mean_difference": -0.183, "mean_absolute_difference_as_percent_of_the_mean_size": 3.1, "mean_absolute_difference_in_changes_between_members_as_percent_of_their_mean_size": 5.6}}}, {"quantity": "the product's shortest bond from the centre to that ligand, in Å", "methods_and_checks": ["B3LYP-D4 in C-PCM water, with no outer waters. Each species' form was chosen by ωB97M-V, allowing for outer waters, and so needn't be its lowest without them, or in another method."], "members": [{"member": "n = 1", "note": "In [SbF(OH)₅]⁻.", "B3LYP-D4": 1.995}, {"member": "n = 2", "note": "In [SbF₂(OH)₄]⁻.", "B3LYP-D4": 1.981}, {"member": "n = 3", "note": "In [SbF₃(OH)₃]⁻.", "B3LYP-D4": 1.971}, {"member": "n = 4", "note": "In [SbF₄(OH)₂]⁻.", "B3LYP-D4": 1.957}, {"member": "n = 5", "note": "In [SbF₅(OH)]⁻.", "B3LYP-D4": 1.943}, {"member": "n = 6", "note": "In [SbF₆]⁻.", "B3LYP-D4": 1.931}]}]}